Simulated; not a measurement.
{"formula": "CaIrIn5", "space_group": "P4/mmm", "property": "Mössbauer parameters", "of": {"nucleus": "193Ir"}, "method": {"name": "r²SCAN", "program": "dft", "known_error": "These runs use's own PAW data, which differ from the ground state's."}, "notes": ["Spin–orbit coupling is left out, which can move the gradients at and beside Ir and In. In our tests it moved some heavy elements' by next to nothing, and Bi's in Bi₂Se₃ by over half."], "structure": {"cell": {"a": 4.665, "c": 7.508}, "sites": [["Ca", "1a", 0, 0, 0], ["Ir", "1b", 0, 0, 0.5], ["In", "1c", 0.5, 0.5, 0], ["In", "4i", 0, 0.5, 0.3019]], "relaxed_in": "r²SCAN", "starting_structure": "a calculated one from the Open Quantum Materials Database"}, "values": {"sites": {"Ir": {"isomer_shift_mm_per_s": -0.6, "quadrupole_splitting_mm_per_s": 0.35, "Vzz_1e21_V_per_m2": 2.24, "asymmetry": 0, "Vzz_axis": "along c"}}}, "ground_state": {"method": "r²SCAN", "program": "dft", "energy_above_hull_meV_per_atom": 0, "magnetic_order": "none"}, "notes_on_the_results": {"notes": ["The parameters are for atoms at rest. Velocities are for the γ ray of 73 keV. The splitting has the sign of eQVzz, for the ground level's tabulated quadrupole moment Q of +751 mb (Stone, IAEA, INDC(NDS)-0833, 2021).", "By Löwdin's projections in the DFT code, Ir's d orbitals hold 8.24 electrons, and dxy + dx²−y² − (dxz + dyz)/2 − dz² is −0.03, with z along the axis of Vzz. These counts move charge from anions to cations, so they compare only between sites with like neighbours, and to about 0.03 electron. A positive imbalance makes Vzz more positive, but uneven p orbitals, which aren't counted, often outweigh it.", "The isomer shift is against Ir metal, from the density at the nucleus by a straight line that is fitted to the measured shifts of 7 sites. So few sites make the known error itself unsure, and five of them are complex ions, which we calculated in salts of our own choice."]}, "run_times": {"this_property": ["r²SCAN single point with electric field gradients (7 atoms, 2,366 k-points): 49 s on 4 vCPUs (Intel Xeon).", "r²SCAN single point with electric field gradients on a coarser k-mesh as a check (7 atoms, 1,210 k-points): 20 s on 4 vCPUs (Intel Xeon).", "r²SCAN single point (7 atoms, 576 k-points): 17 s on 4 vCPUs (AMD EPYC).", "Together these used 5.7 vCPU-minutes."]}}